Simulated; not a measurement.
{"formula": "NaPuS2", "space_group": "R-3m", "property": "refractive index and optical absorption", "method": {"name": "r²SCAN by independent particles, moved to HSE06's gap, without excitons, local fields, phonons or spin–orbit coupling", "program": "dft", "known_error": "We have no test on magnets, and in our tests on 54 other crystals with direct gaps over 1.2 eV, it missed the refractive index measured below the gap by 3% on average."}, "notes": ["Spin–orbit coupling, which is left out, splits a partly filled f shell, and may change the gap and this spectrum markedly.", "The onsets share the error of HSE06's gap. We have no test on such magnets, and in our tests on four magnetic dioxides of actinides HSE06 missed the measured gap by 0.3 eV on average.", "Coordinates of k are in the reciprocal axes of the conventional cell.", "The remaining notes are on the crystal's structure and ground state.", "A partly filled 5f shell has several states in r²SCAN, and a calculation can end in one that is up to 0.1 eV per atom above the lowest, with another gap and another ranking of the magnetic orders.", "r²SCAN puts the filled 5f levels of plutonium too high and the empty ones too low, so the real gap may be much wider than r²SCAN's.", "r²SCAN can choose the wrong magnetic order, or give one to a crystal that really has none."], "caution": "Some of these results are doubtful; see the notes after them.", "structure": {"cell": {"a": 4.096, "c": 19.73}, "sites": [["Na", "3a", 0, 0, 0], ["Pu", "3b", 0, 0, 0.5], ["S", "6c", 0, 0, 0.2437]], "relaxed_in": "r²SCAN", "starting_structure": "a calculated one from the Open Quantum Materials Database"}, "values": {"refractive_index_at_long_wavelengths": 2.31, "electronic_permittivity": 5.34, "refractive_index_at_589_nm": 2.55, "refractive_index_at_589_nm_by_polarisation": {"across c": 2.71, "along c": 2.21}, "birefringence_at_long_wavelengths": 0.324, "birefringence_at_589_nm": 0.557, "abbe_number": null, "onset_of_direct_absorption_at_1_per_μm_eV": 2.34, "onset_above_band_gap_eV": 0.71, "onset_of_direct_absorption_at_10_per_μm_eV": 2.58, "direct_absorption_at_589_nm_per_μm": 0, "efficiency_of_an_ideal_solar_cell_0.5_μm_thick_by_direct_absorption_percent": 10.1}, "ground_state": {"method": "r²SCAN", "program": "dft", "energy_above_hull_meV_per_atom": 0, "magnetic_order": "ferromagnetic", "kind_of_order_is_decided_in_this_method": false}, "notes_on_the_results": {"notes": ["Every transition is moved up by 1.57 eV, which makes the least direct gap 2.32 eV, as in HSE06. The band gap in HSE06 is 1.62 eV, and without phonons nothing is absorbed between the two.", "The transition across r²SCAN's least direct gap, at the zone-boundary point k = (0.5, 0, 0.5), is forbidden or nearly so: its Kane energy 2|p|²/m is under 0.01 eV. No transition at that point up to 3.0 eV higher has a mean Kane energy of 1 eV.", "Some polarisation reaches 1 per μm at 2.32 eV, and at 2.44 eV all of them do, a spread of 0.12 eV. By axis, it is first reached at 2.33 eV across c and 2.44 eV along c.", "Up to 9 eV, the mean ε₂, smoothed by 0.1 eV, has 5 peaks, of which the lowest in energy and the most prominent are 2.9 at 2.7 eV, 3.3 at 4.0 eV, 2.6 at 4.9 eV and 6.1 at 6.1 eV.", "The mean index rises by 0.3973 from 656 to 486 nm, for an Abbe number of 3.9, which doesn't count, since the crystal absorbs at or near those wavelengths.", "Sunlight (AM1.5G) offers 24.7 mA/cm² above the band gap of 1.62 eV, of which a film 500 nm thick on a mirror, with no reflection at its front, absorbs 8.4 by direct transitions. With only the radiative loss of a perfect absorber with that gap, a film's efficiency would be 10.1%. With so indirect a gap a real film also absorbs with a phonon's help, as silicon does, and could be far more efficient. That is as uncertain as the absorption near the edge.", "The shift exceeds the gap that it corrects, so the strength of the absorption near the edge is uncertain. Where that absorption is strong, the index is uncertain too, even at long wavelengths. In a magnet one shift for all transitions is crude, and those within an ion's own shell, which colour many such crystals, are missing. Its magnetic order, with its orbitals, has less symmetry than the given structure, and so adds to any difference between polarisations. Domains, or warmth, would average that part out. With Pu, spin–orbit coupling could lower the edge by anything from almost nothing to about 1.2 eV, and no value from this spectrum is corrected for that. If p, d or f levels of Pu form a band edge, spin–orbit coupling mixes them, which can brighten a weak or forbidden transition, though not one that parity forbids, and can shrink the spread between polarisations. r²SCAN misplaces the f levels of Pu, so the transitions from or to them are unreliable.", "The order of its spins splits polarisations that the given structure makes alike, so the spread of the onsets is unsure, and the birefringence may owe something to that order.", "The remaining notes are on the crystal's structure and ground state.", "The ground state's moments on plutonium are the spins alone, without the orbital moments that spin–orbit coupling brings. The real moments on plutonium, and their order, may be quite different, or they may vanish.", "The gap depends on the magnetic order: on the k-points of the final runs in r²SCAN, an order with opposed spins at +6.8 meV per Pu has a gap about 0.6 eV wider than the given order's.", "A distortion to a lower symmetry strains the crystal by up to 0.7%, which is averaged out in the structure that is given."]}, "run_times": {"this_property": ["HSE06 single point with band energies, 2 runs (4 atoms, 75 k-points, bands at 9 k-points, spin-polarised): 76 s to 2.2 min each on 16 vCPUs (Intel Xeon).", "PBEsol+U single point, 2 runs (4 atoms, 30 k-points, spin-polarised): 6 to 11 s each on 4 vCPUs (Intel Xeon).", "PBEsol+U search for the lowest filling of the orbitals (4 atoms, 30 k-points, spin-polarised, light settings): 20 s on 4 vCPUs (Intel Xeon).", "r²SCAN single point with independent-particle optics, 2 runs (4 atoms, 405 k-points, spin-polarised): 81 s (1 k-point for the optics, 19 empty bands) and 6.8 min (31 empty bands, k·p interpolation between the k-points) on 4 vCPUs (Intel Xeon).", "Together these used 91 vCPU-minutes."]}}